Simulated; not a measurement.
{"material": "amorphous Hf₀.₆Si₀.₄O₂ on InP", "family": "amorphous insulators on silicon, germanium and other cubic channels", "design": {"channel": "InP", "host": "Hf", "guest": "Si", "share": 0.4, "nitrogen": 0}, "what": "one periodic stack of amorphous Hf₀.₆Si₀.₄O₂ and InP(001), with two interfaces", "formula": "Hf30In48O112P40Si20", "method": "A stack is periodic, with two abrupt interfaces on InP(001), and has no native oxide, interlayer, hydrogen or fixed charge. Both of the channel's faces end in In. The insulator has just enough extra anions to take the electrons of the faces' cut bonds. The insulator was melted and quenched between the faces by the learned potential PET-MAD, with every mass set to 25 u, under restraints that keep the channel whole, its back bonds free of anions, the anions apart and the film unpolarised. Then r²SCAN relaxed it for up to about eight steps at one k-point, with the channel's inner planes held, and lined up the two sides by the potentials at their atoms. The insulator's edges are medians over 6 cells of the glass alone, which PET-MAD quenched and r²SCAN relaxed. They are from PBE0 with 1/ε∞ of exact exchange, in one snapshot of PET-MAD's zero-point and 300 K vibrations. The channel's edges are HSE06's at r²SCAN's lattice, with the valence edge raised as spin–orbit coupling raises r²SCAN's. The code is our DFT code, but for the channel's lattice and spin–orbit shift and the glass's ε∞, which are VASP's.", "check_against_measurements": {"summary": "This method failed its check, against internal photoemission from one group on 12 channels and photoemission from seven groups on silicon. Between channels, a change in the insulator's conduction edge over the channel's valence edge was 0.68 eV off (root mean square), where 0.5 was allowed and predicting no change gives 0.70. A change of insulator was 0.69 eV off for electrons, against 0.64, and 0.87 for holes, against 0.92. Without silica, both were about twice as far off as predicting no change. Against internal photoemission, the conduction edges of insulators other than silica lay 0.5 eV too low on silicon, on average, and 0.5 eV too high on germanium. Barriers for holes were 0.7 eV too high on average, and Al₂O₃'s and HfO₂'s on silicon 0.9 to 2.3 eV too high. Nine of the alloy channels weren't compared, SiGe among them. The channel's gap, which the barrier for electrons subtracts, is unchecked, as are the density, the permittivity and the bonds.", "properties": {}}, "caveats": ["The potential feels no long-range field, and it sets where the ions near the interface end up, and so the interface's dipole. Melting eight pairs again in r²SCAN moved their mean barriers by up to 0.7 eV, and the standard errors leave that out.", "A stack has a gap if r²SCAN gives it over 0.3 eV at its one k-point. The others are averaged in, and the mean is unsound if they are the majority.", "By our own rule, a cell is partly crystallised if its cations' strongest Bragg peak is over half a perfect crystal's. Glassy ones have 0.15 to 0.4 of it, and some lie between.", "The hybrid's gaps of these glasses can miss those of real films by about 2 eV either way. Silica's is 9.9 eV against a measured 8.9 (Afanas'ev and Stesmans, 2000)."], "this_stack": {"electron_barrier_ev": 3.474, "hole_barrier_ev": 2.566, "r2scan_gap_at_one_k_point_ev": 1.769}, "mean_of_all_stacks": {"electron_barrier_ev": 3.292, "hole_barrier_ev": 2.752, "percent_with_a_gap": 100.0}, "partly_crystallised": false, "strongest_bragg_peak_of_the_cations": 0.217, "mean_atom_of_the_channel_faces": {"bonds_to_insulator_anions": 2.312, "bonds_to_insulator_cations": 0.125, "bonds_along_the_face": 0.0, "share_with_under_four_bonds": 0.0}, "largest_force_left_ev_angstrom": 0.079, "quench_ps": 13.8, "structure_from_learned_potential": {"lattice_angstrom": [[11.81, 0.0, 0.0], [0.0, 11.81, 0.0], [0.0, 0.0, 32.764]], "sites_fractional": [["In", 0.9959, 0.9803, 0.452], ["In", 0.2313, 0.2088, 0.4579], ["In", 0.9808, 0.488, 0.4391], ["In", 0.2079, 0.7228, 0.4486], ["In", 0.565, 0.0171, 0.4594], ["In", 0.7553, 0.2602, 0.4408], ["In", 0.5013, 0.5048, 0.4567], ["In", 0.7333, 0.7246, 0.4478], ["P", 0.1312, 0.3594, 0.4097], ["P", 0.3878, 0.1125, 0.4156], ["P", 0.1214, 0.8726, 0.4029], ["P", 0.3655, 0.62, 0.4101], ["P", 0.6122, 0.3793, 0.4038], ["P", 0.8818, 0.1177, 0.4059], ["P", 0.636, 0.8771, 0.4053], ["P", 0.8615, 0.6199, 0.3964], ["In", 0.0021, 0.2468, 0.3607], ["In", 0.2556, 0.0011, 0.3627], ["In", 0.996, 0.748, 0.3586], ["In", 0.2486, 0.4946, 0.3619], ["In", 0.4912, 0.2445, 0.3624], ["In", 0.7544, 0.0009, 0.3592], ["In", 0.4958, 0.7492, 0.3632], ["In", 0.7386, 0.4908, 0.3568], ["P", 0.125, 0.125, 0.3154], ["P", 0.375, 0.375, 0.3154], ["P", 0.125, 0.625, 0.3154], ["P", 0.375, 0.875, 0.3154], ["P", 0.625, 0.125, 0.3154], ["P", 0.875, 0.375, 0.3154], ["P", 0.625, 0.625, 0.3154], ["P", 0.875, 0.875, 0.3154], ["In", 0.0, 0.0, 0.2703], ["In", 0.25, 0.25, 0.2703], ["In", 0.0, 0.5, 0.2703], ["In", 0.25, 0.75, 0.2703], ["In", 0.5, 0.0, 0.2703], ["In", 0.75, 0.25, 0.2703], ["In", 0.5, 0.5, 0.2703], ["In", 0.75, 0.75, 0.2703], ["P", 0.125, 0.375, 0.2253], ["P", 0.375, 0.125, 0.2253], ["P", 0.125, 0.875, 0.2253], ["P", 0.375, 0.625, 0.2253], ["P", 0.625, 0.375, 0.2253], ["P", 0.875, 0.125, 0.2253], ["P", 0.625, 0.875, 0.2253], ["P", 0.875, 0.625, 0.2253], ["In", 0.0, 0.25, 0.1802], ["In", 0.25, 0.0, 0.1802], ["In", 0.0, 0.75, 0.1802], ["In", 0.25, 0.5, 0.1802], ["In", 0.5, 0.25, 0.1802], ["In", 0.75, 0.0, 0.1802], ["In", 0.5, 0.75, 0.1802], ["In", 0.75, 0.5, 0.1802], ["P", 0.125, 0.125, 0.1352], ["P", 0.375, 0.375, 0.1352], ["P", 0.125, 0.625, 0.1352], ["P", 0.375, 0.875, 0.1352], ["P", 0.625, 0.125, 0.1352], ["P", 0.875, 0.375, 0.1352], ["P", 0.625, 0.625, 0.1352], ["P", 0.875, 0.875, 0.1352], ["In", 0.0052, 0.9971, 0.0869], ["In", 0.2514, 0.2459, 0.0883], ["In", 0.009, 0.4961, 0.0904], ["In", 0.2479, 0.7484, 0.089], ["In", 0.5064, 0.9967, 0.0902], ["In", 0.7545, 0.2426, 0.0907], ["In", 0.5006, 0.4982, 0.0907], ["In", 0.7585, 0.746, 0.0913], ["P", 0.1317, 0.3774, 0.0411], ["P", 0.3707, 0.1089, 0.0458], ["P", 0.1268, 0.864, 0.0394], ["P", 0.3816, 0.6261, 0.0432], ["P", 0.6283, 0.3716, 0.0482], ["P", 0.8745, 0.122, 0.041], ["P", 0.6582, 0.8908, 0.0481], ["P", 0.8942, 0.6312, 0.0475], ["In", 0.9655, 0.286, 0.0024], ["In", 0.2841, 0.9549, 0.9952], ["In", 0.0003, 0.7459, 0.9884], ["In", 0.2664, 0.4984, 0.9939], ["In", 0.5094, 0.2279, 0.0085], ["In", 0.7956, 0.9734, 0.987], ["In", 0.521, 0.7669, 0.0137], ["In", 0.7668, 0.4988, 0.0121], ["Hf", 0.728, 0.1687, 0.5436], ["O", 0.8185, 0.754, 0.7939], ["Si", 0.0745, 0.2361, 0.7868], ["Si", 0.3031, 0.3223, 0.8658], ["O", 0.4013, 0.7493, 0.8779], ["Hf", 0.0156, 0.7681, 0.8678], ["O", 0.463, 0.9357, 0.7074], ["O", 0.0868, 0.0544, 0.686], ["Si", 0.5224, 0.7576, 0.5108], ["Hf", 0.8678, 0.3912, 0.8267], ["O", 0.305, 0.8229, 0.9431], ["Hf", 0.3654, 0.3719, 0.6873], ["Hf", 0.4806, 0.8477, 0.9225], ["O", 0.6844, 0.1394, 0.481], ["Hf", 0.6365, 0.5504, 0.8297], ["O", 0.7873, 0.2796, 0.79], ["O", 0.4013, 0.4701, 0.6414], ["O", 0.4085, 0.3185, 0.9006], ["O", 0.0058, 0.2756, 0.8284], ["O", 0.866, 0.7674, 0.5646], ["Hf", 0.6265, 0.846, 0.8211], ["O", 0.5882, 0.7466, 0.9542], ["O", 0.4062, 0.3549, 0.9815], ["O", 0.6681, 0.9992, 0.6521], ["Si", 0.1405, 0.9204, 0.6009], ["O", 0.5676, 0.7488, 0.7072], ["Hf", 0.1137, 0.1809, 0.6492], ["O", 0.2527, 0.8514, 0.5881], ["Si", 0.0602, 0.0774, 0.9405], ["Hf", 0.5452, 0.3137, 0.8524], ["O", 0.5913, 0.6903, 0.8049], ["O", 0.7603, 0.5368, 0.5743], ["O", 0.0598, 0.9366, 0.5591], ["O", 0.6326, 0.1424, 0.7319], ["O", 0.9903, 0.6168, 0.8989], ["O", 0.0399, 0.0919, 0.8911], ["O", 0.0741, 0.8607, 0.6368], ["O", 0.0574, 0.7003, 0.8159], ["O", 0.825, 0.1147, 0.6835], ["O", 0.6747, 0.9118, 0.7615], ["Si", 0.0954, 0.9728, 0.7997], ["Hf", 0.7398, 0.7302, 0.9219], ["O", 0.7569, 0.9669, 0.8351], ["Hf", 0.2987, 0.4309, 0.7832], ["O", 0.1109, 0.4241, 0.9179], ["O", 0.7031, 0.6981, 0.6458], ["O", 0.6045, 0.1547, 0.9643], ["O", 0.315, 0.348, 0.5838], ["O", 0.1142, 0.0816, 0.4827], ["Si", 0.6528, 0.4031, 0.6805], ["O", 0.8732, 0.9828, 0.6171], ["Hf", 0.8819, 0.003, 0.8849], ["Hf", 0.088, 0.1068, 0.544], ["Si", 0.7831, 0.0664, 0.6392], ["O", 0.8175, 0.6453, 0.4945], ["Hf", 0.7335, 0.1337, 0.8204], ["O", 0.209, 0.6332, 0.9074], ["O", 0.9989, 0.932, 0.8354], ["O", 0.7571, 0.6503, 0.7243], ["O", 0.3692, 0.7714, 0.7541], ["O", 0.1251, 0.7619, 0.713], ["O", 0.0253, 0.9337, 0.7593], ["O", 0.8332, 0.0812, 0.7712], ["O", 0.733, 0.5925, 0.8811], ["O", 0.1812, 0.3201, 0.7804], ["O", 0.2403, 0.2724, 0.6706], ["O", 0.5906, 0.4, 0.9326], ["Hf", 0.8356, 0.2134, 0.7314], ["Hf", 0.8531, 0.9091, 0.7686], ["Hf", 0.0425, 0.2792, 0.8911], ["O", 0.7041, 0.3893, 0.8574], ["Si", 0.5316, 0.3727, 0.5296], ["Si", 0.384, 0.4675, 0.5932], ["O", 0.8533, 0.3902, 0.4667], ["O", 0.1584, 0.7712, 0.5067], ["O", 0.5028, 0.4525, 0.569], ["O", 0.6327, 0.4402, 0.5036], ["O", 0.2036, 0.2421, 0.878], ["Hf", 0.2573, 0.7167, 0.5539], ["O", 0.9619, 0.5283, 0.5253], ["O", 0.8648, 0.8232, 0.8883], ["O", 0.9853, 0.4603, 0.6016], ["O", 0.1684, 0.5585, 0.7681], ["Hf", 0.6207, 0.9892, 0.7101], ["O", 0.5349, 0.8885, 0.4986], ["O", 0.7236, 0.0022, 0.5497], ["Hf", 0.3339, 0.8058, 0.8185], ["O", 0.7533, 0.5803, 0.9556], ["O", 0.3185, 0.503, 0.7231], ["O", 0.512, 0.0066, 0.9106], ["O", 0.8338, 0.802, 0.9705], ["O", 0.1646, 0.0581, 0.6046], ["O", 0.2199, 0.2298, 0.5217], ["Hf", 0.9841, 0.7094, 0.5134], ["Si", 0.4546, 0.4035, 0.9387], ["O", 0.7838, 0.5312, 0.7949], ["O", 0.5374, 0.3263, 0.6863], ["O", 0.3152, 0.5775, 0.5795], ["O", 0.9228, 0.1077, 0.5383], ["O", 0.0892, 0.6477, 0.5649], ["O", 0.8426, 0.1567, 0.8642], ["Si", 0.6598, 0.6585, 0.69], ["O", 0.3807, 0.5202, 0.936], ["Si", 0.4401, 0.8012, 0.7105], ["O", 0.7355, 0.3943, 0.6425], ["Hf", 0.8645, 0.3398, 0.611], ["Hf", 0.8747, 0.9401, 0.5577], ["O", 0.9548, 0.6129, 0.7527], ["O", 0.1125, 0.1082, 0.797], ["O", 0.6081, 0.5312, 0.6877], ["Si", 0.0925, 0.5571, 0.9233], ["O", 0.4302, 0.3812, 0.4956], ["Hf", 0.0336, 0.8963, 0.6947], ["O", 0.0796, 0.8029, 0.9305], ["O", 0.573, 0.6713, 0.4739], ["O", 0.0008, 0.4865, 0.8155], ["Si", 0.0477, 0.5882, 0.7885], ["Si", 0.2028, 0.3211, 0.5586], ["O", 0.0344, 0.2135, 0.9506], ["Hf", 0.569, 0.2923, 0.7534], ["O", 0.8195, 0.3225, 0.5499], ["O", 0.0536, 0.6354, 0.4619], ["O", 0.5013, 0.4968, 0.8643], ["O", 0.382, 0.299, 0.8262], ["O", 0.8694, 0.88, 0.7104], ["O", 0.3898, 0.7246, 0.5161], ["O", 0.4018, 0.3207, 0.7475], ["O", 0.1941, 0.8173, 0.8676], ["O", 0.6218, 0.178, 0.8817], ["O", 0.7358, 0.0175, 0.9254], ["O", 0.9926, 0.2503, 0.7474], ["Hf", 0.7258, 0.6907, 0.586], ["O", 0.5772, 0.1996, 0.807], ["O", 0.1008, 0.5883, 0.9724], ["Si", 0.0483, 0.5148, 0.5635], ["O", 0.9678, 0.2628, 0.6495], ["O", 0.3353, 0.6287, 0.8148], ["O", 0.5676, 0.4186, 0.7956], ["O", 0.7212, 0.3521, 0.7206], ["O", 0.2162, 0.9126, 0.7991], ["O", 0.4714, 0.8993, 0.8194], ["O", 0.4521, 0.9071, 0.9839], ["O", 0.1491, 0.4388, 0.5437], ["O", 0.9239, 0.8696, 0.4946], ["O", 0.8395, 0.378, 0.9714], ["Hf", 0.3597, 0.5845, 0.8731], ["Hf", 0.795, 0.4773, 0.5185], ["Si", 0.6152, 0.092, 0.921], ["O", 0.5956, 0.7312, 0.552], ["O", 0.5793, 0.2514, 0.5446], ["Si", 0.2077, 0.7766, 0.9145], ["O", 0.106, 0.2491, 0.5835], ["O", 0.7679, 0.1757, 0.6074], ["O", 0.1798, 0.042, 0.9567], ["O", 0.9463, 0.0022, 0.9488], ["Hf", 0.2533, 0.6694, 0.7246], ["O", 0.3554, 0.7326, 0.6809], ["Hf", 0.7559, 0.4444, 0.9181], ["O", 0.8991, 0.3825, 0.8882], ["O", 0.6268, 0.8113, 0.8829], ["O", 0.2621, 0.4492, 0.852], ["Si", 0.8257, 0.6389, 0.7661]]}, "structure_after_r2scan": {"lattice_angstrom": [[11.81, 0.0, 0.0], [0.0, 11.81, 0.0], [0.0, 0.0, 32.764]], "sites_fractional": [["In", 0.993, 0.9854, 0.4522], ["In", 0.2283, 0.2133, 0.4574], ["In", 0.9804, 0.4937, 0.4413], ["In", 0.2059, 0.7306, 0.4487], ["In", 0.5622, 0.0236, 0.4595], ["In", 0.7524, 0.2657, 0.4404], ["In", 0.4977, 0.5122, 0.4563], ["In", 0.7305, 0.7312, 0.4478], ["P", 0.1294, 0.3639, 0.4103], ["P", 0.3857, 0.116, 0.4158], ["P", 0.1185, 0.8778, 0.4026], ["P", 0.3626, 0.6255, 0.4098], ["P", 0.6088, 0.3845, 0.4039], ["P", 0.8798, 0.1227, 0.406], ["P", 0.6343, 0.8833, 0.4054], ["P", 0.8593, 0.6227, 0.3976], ["In", 0.003, 0.2492, 0.3609], ["In", 0.2562, 0.0027, 0.3628], ["In", 0.9955, 0.7479, 0.3591], ["In", 0.2486, 0.496, 0.3621], ["In", 0.4917, 0.2455, 0.3626], ["In", 0.7556, 0.0028, 0.3591], ["In", 0.4971, 0.7514, 0.3634], ["In", 0.74, 0.4922, 0.3571], ["P", 0.125, 0.125, 0.3154], ["P", 0.375, 0.375, 0.3154], ["P", 0.125, 0.625, 0.3154], ["P", 0.375, 0.875, 0.3154], ["P", 0.625, 0.125, 0.3154], ["P", 0.875, 0.375, 0.3154], ["P", 0.625, 0.625, 0.3154], ["P", 0.875, 0.875, 0.3154], ["In", 0.0, 0.0, 0.2703], ["In", 0.25, 0.25, 0.2703], ["In", 0.0, 0.5, 0.2703], ["In", 0.25, 0.75, 0.2703], ["In", 0.5, 0.0, 0.2703], ["In", 0.75, 0.25, 0.2703], ["In", 0.5, 0.5, 0.2703], ["In", 0.75, 0.75, 0.2703], ["P", 0.125, 0.375, 0.2253], ["P", 0.375, 0.125, 0.2253], ["P", 0.125, 0.875, 0.2253], ["P", 0.375, 0.625, 0.2253], ["P", 0.625, 0.375, 0.2253], ["P", 0.875, 0.125, 0.2253], ["P", 0.625, 0.875, 0.2253], ["P", 0.875, 0.625, 0.2253], ["In", 0.0, 0.25, 0.1802], ["In", 0.25, 0.0, 0.1802], ["In", 0.0, 0.75, 0.1802], ["In", 0.25, 0.5, 0.1802], ["In", 0.5, 0.25, 0.1802], ["In", 0.75, 0.0, 0.1802], ["In", 0.5, 0.75, 0.1802], ["In", 0.75, 0.5, 0.1802], ["P", 0.125, 0.125, 0.1352], ["P", 0.375, 0.375, 0.1352], ["P", 0.125, 0.625, 0.1352], ["P", 0.375, 0.875, 0.1352], ["P", 0.625, 0.125, 0.1352], ["P", 0.875, 0.375, 0.1352], ["P", 0.625, 0.625, 0.1352], ["P", 0.875, 0.875, 0.1352], ["In", 0.0026, 0.9997, 0.087], ["In", 0.2477, 0.2489, 0.0883], ["In", 0.0064, 0.4986, 0.0902], ["In", 0.2452, 0.7507, 0.0889], ["In", 0.5031, 0.9997, 0.09], ["In", 0.751, 0.2459, 0.0908], ["In", 0.4963, 0.5019, 0.0908], ["In", 0.7554, 0.7486, 0.0912], ["P", 0.1259, 0.3788, 0.0404], ["P", 0.3656, 0.1115, 0.0459], ["P", 0.1213, 0.8662, 0.0398], ["P", 0.3756, 0.6274, 0.0427], ["P", 0.6231, 0.3748, 0.0483], ["P", 0.8691, 0.1241, 0.0413], ["P", 0.6537, 0.8933, 0.0478], ["P", 0.8905, 0.634, 0.0472], ["In", 0.9561, 0.2903, 0.0023], ["In", 0.2763, 0.9605, 0.9955], ["In", 0.9915, 0.7515, 0.9886], ["In", 0.2545, 0.5037, 0.9937], ["In", 0.5007, 0.2357, 0.0088], ["In", 0.7852, 0.9788, 0.9873], ["In", 0.5137, 0.7705, 0.0137], ["In", 0.7603, 0.5032, 0.0122], ["Hf", 0.7239, 0.1778, 0.5435], ["O", 0.805, 0.767, 0.7951], ["Si", 0.0624, 0.2496, 0.7864], ["Si", 0.2874, 0.3319, 0.8646], ["O", 0.3885, 0.7565, 0.8779], ["Hf", 0.0044, 0.7764, 0.8683], ["O", 0.4543, 0.9512, 0.7094], ["O", 0.0771, 0.067, 0.6856], ["Si", 0.519, 0.7642, 0.5104], ["Hf", 0.8563, 0.4061, 0.8267], ["O", 0.2947, 0.8302, 0.9432], ["Hf", 0.3562, 0.3842, 0.6869], ["Hf", 0.4704, 0.8546, 0.9226], ["O", 0.6811, 0.1468, 0.4811], ["Hf", 0.6234, 0.5613, 0.8304], ["O", 0.7751, 0.2918, 0.792], ["O", 0.3954, 0.4809, 0.6407], ["O", 0.3912, 0.3262, 0.9004], ["O", 0.9922, 0.2879, 0.8277], ["O", 0.8587, 0.7773, 0.566], ["Hf", 0.6154, 0.8565, 0.8217], ["O", 0.5774, 0.7508, 0.9538], ["O", 0.3945, 0.3594, 0.9818], ["O", 0.6608, 0.0146, 0.6536], ["Si", 0.1326, 0.9288, 0.6013], ["O", 0.5539, 0.7622, 0.7062], ["Hf", 0.1077, 0.1914, 0.6481], ["O", 0.2443, 0.8581, 0.5889], ["Si", 0.0499, 0.0831, 0.9408], ["Hf", 0.5312, 0.3248, 0.8537], ["O", 0.5786, 0.7012, 0.8056], ["O", 0.7608, 0.5427, 0.5751], ["O", 0.0535, 0.9449, 0.5592], ["O", 0.6256, 0.1545, 0.7329], ["O", 0.9779, 0.6254, 0.8992], ["O", 0.0323, 0.0941, 0.8912], ["O", 0.0623, 0.8716, 0.6369], ["O", 0.0452, 0.7123, 0.8158], ["O", 0.8188, 0.134, 0.6835], ["O", 0.6643, 0.9246, 0.7637], ["Si", 0.0852, 0.9855, 0.7994], ["Hf", 0.7296, 0.7359, 0.9223], ["O", 0.7446, 0.9804, 0.8367], ["Hf", 0.285, 0.448, 0.7823], ["O", 0.0969, 0.4301, 0.9171], ["O", 0.6924, 0.7062, 0.6457], ["O", 0.5946, 0.1617, 0.9646], ["O", 0.313, 0.3571, 0.5824], ["O", 0.1092, 0.0896, 0.4825], ["Si", 0.643, 0.4152, 0.6821], ["O", 0.8655, 0.9972, 0.6182], ["Hf", 0.8707, 0.011, 0.8859], ["Hf", 0.0829, 0.1154, 0.5436], ["Si", 0.775, 0.0819, 0.6401], ["O", 0.813, 0.654, 0.4954], ["Hf", 0.7228, 0.1486, 0.824], ["O", 0.1962, 0.6409, 0.9072], ["O", 0.9853, 0.9425, 0.8338], ["O", 0.7424, 0.6669, 0.725], ["O", 0.3555, 0.782, 0.7536], ["O", 0.1097, 0.7769, 0.7123], ["O", 0.0163, 0.9469, 0.7587], ["O", 0.8209, 0.0939, 0.7736], ["O", 0.7219, 0.5992, 0.8815], ["O", 0.1687, 0.3345, 0.78], ["O", 0.2331, 0.2839, 0.6698], ["O", 0.5755, 0.4041, 0.9317], ["Hf", 0.8207, 0.2248, 0.7334], ["Hf", 0.8449, 0.924, 0.7715], ["Hf", 0.0265, 0.2843, 0.8905], ["O", 0.6911, 0.398, 0.8578], ["Si", 0.5272, 0.3824, 0.5294], ["Si", 0.3796, 0.4772, 0.5925], ["O", 0.8484, 0.3964, 0.4669], ["O", 0.1545, 0.7825, 0.5064], ["O", 0.499, 0.4633, 0.5685], ["O", 0.6283, 0.4509, 0.5035], ["O", 0.1873, 0.2509, 0.8757], ["Hf", 0.2523, 0.7265, 0.5534], ["O", 0.9596, 0.5336, 0.5231], ["O", 0.8538, 0.8318, 0.888], ["O", 0.9818, 0.4688, 0.6], ["O", 0.1558, 0.5757, 0.7667], ["Hf", 0.6139, 0.0003, 0.7118], ["O", 0.5328, 0.8954, 0.4987], ["O", 0.7184, 0.0116, 0.5503], ["Hf", 0.3224, 0.8148, 0.8183], ["O", 0.7416, 0.5848, 0.9561], ["O", 0.3015, 0.5162, 0.7206], ["O", 0.5005, 0.0141, 0.9111], ["O", 0.8243, 0.807, 0.9705], ["O", 0.158, 0.066, 0.6048], ["O", 0.2177, 0.2366, 0.5206], ["Hf", 0.9799, 0.7187, 0.5131], ["Si", 0.4397, 0.4086, 0.9387], ["O", 0.7704, 0.5449, 0.7952], ["O", 0.5283, 0.3372, 0.6868], ["O", 0.3094, 0.5861, 0.5785], ["O", 0.9174, 0.117, 0.5384], ["O", 0.0847, 0.6548, 0.5635], ["O", 0.8359, 0.1684, 0.8672], ["Si", 0.6467, 0.6707, 0.6902], ["O", 0.3661, 0.5257, 0.9362], ["Si", 0.4275, 0.8171, 0.7108], ["O", 0.7297, 0.4063, 0.6453], ["Hf", 0.8552, 0.3538, 0.6107], ["Hf", 0.8685, 0.9496, 0.5592], ["O", 0.9401, 0.6287, 0.7524], ["O", 0.1012, 0.1214, 0.7966], ["O", 0.5961, 0.5429, 0.689], ["Si", 0.0803, 0.5633, 0.923], ["O", 0.4261, 0.3894, 0.4953], ["Hf", 0.0172, 0.912, 0.6943], ["O", 0.0697, 0.8104, 0.931], ["O", 0.5686, 0.6791, 0.4732], ["O", 0.9894, 0.4988, 0.8137], ["Si", 0.0348, 0.6025, 0.7873], ["Si", 0.2014, 0.3286, 0.5571], ["O", 0.0225, 0.2193, 0.95], ["Hf", 0.5568, 0.3044, 0.7548], ["O", 0.8153, 0.3316, 0.5494], ["O", 0.0505, 0.6454, 0.4619], ["O", 0.4891, 0.507, 0.8653], ["O", 0.37, 0.3125, 0.8258], ["O", 0.853, 0.9, 0.7123], ["O", 0.3855, 0.7334, 0.5156], ["O", 0.3909, 0.3392, 0.7476], ["O", 0.1827, 0.8256, 0.8677], ["O", 0.6118, 0.1857, 0.8822], ["O", 0.724, 0.024, 0.9259], ["O", 0.979, 0.2626, 0.7474], ["Hf", 0.7207, 0.6962, 0.5862], ["O", 0.5662, 0.2123, 0.8081], ["O", 0.0905, 0.5929, 0.9722], ["Si", 0.0452, 0.5213, 0.5618], ["O", 0.9622, 0.2724, 0.6457], ["O", 0.3244, 0.6354, 0.8145], ["O", 0.5555, 0.4303, 0.7966], ["O", 0.7082, 0.3663, 0.7232], ["O", 0.2059, 0.925, 0.7999], ["O", 0.4595, 0.9077, 0.8202], ["O", 0.4443, 0.911, 0.984], ["O", 0.1461, 0.4456, 0.5419], ["O", 0.9181, 0.8772, 0.495], ["O", 0.8289, 0.3814, 0.971], ["Hf", 0.3464, 0.5923, 0.8732], ["Hf", 0.7908, 0.4846, 0.5182], ["Si", 0.6042, 0.0991, 0.9214], ["O", 0.5922, 0.7354, 0.5515], ["O", 0.5757, 0.2615, 0.5441], ["Si", 0.1972, 0.7843, 0.9145], ["O", 0.1058, 0.2568, 0.5824], ["O", 0.7583, 0.1889, 0.6075], ["O", 0.1678, 0.0488, 0.9587], ["O", 0.935, 0.0092, 0.9493], ["Hf", 0.2387, 0.6839, 0.7214], ["O", 0.3419, 0.7545, 0.6799], ["Hf", 0.7433, 0.4493, 0.9184], ["O", 0.8872, 0.3938, 0.8878], ["O", 0.6167, 0.8195, 0.8835], ["O", 0.247, 0.4598, 0.8519], ["Si", 0.8113, 0.6532, 0.7666]]}, "definitions": "The barrier for holes is the channel's valence edge less the insulator's, and that for electrons is the insulator's conduction edge less the channel's. By our own rule, the glass's valence edge passes over one filled level for every 20 anions, which in oxides usually puts it 0.2 to 0.7 eV under the highest, and with nitrogen can put it further. Its conduction edge passes over up to as many empty levels that are spread over fewer than ten atoms.", "run_times": ["r²SCAN and HSE06 on the channel's crystal in our DFT code (8 atoms): 28 s on 16 vCPUs (AMD EPYC).", "melt, quench and vibrations of the glass with PET-MAD, 6 runs (105 atoms): 1,187 to 1,259 s each on 4 vCPUs (Intel Xeon).", "r²SCAN relaxation of the glass in our DFT code, 6 runs (105 atoms): 178 to 429 s each on 16 vCPUs (AMD EPYC, Intel Xeon).", "levels of the glass in our DFT code, once with HSE06 and twice with dielectric-dependent PBE0, 6 runs (105 atoms): 356 to 573 s each on 16 vCPUs (AMD EPYC, Intel Xeon).", "melt and quench of the insulator on the channel with PET-MAD, 10 runs (250 atoms): 572 to 1,605 s each on 16 vCPUs (AMD EPYC, Intel Xeon).", "r²SCAN relaxation of the stack in our DFT code, 10 runs (250 atoms): 247 to 760 s each on 16 vCPUs (AMD EPYC, Intel Xeon)."]}